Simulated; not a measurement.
{"formula": "HoYAg2Te4", "space_group": "Cmm2", "property": "relaxed structure and formation energy", "method": {"name": "r²SCAN+rVV10", "program": "our DFT code"}, "notes": ["A learned potential took the relaxation's first steps, and DFT finished it. No distortion of lower symmetry was looked for, except any that an order of spins or orbitals brings, so the crystal may be unstable against one.", "The values with spin–orbit coupling rest on a further run, with no atom moved. All the others leave it out. In our tests on six compounds, our DFT code and VASP differed by 0.01 eV per atom on average in the coupling's effect on the formation energy.", "The hull is built from a list of measured and predicted phases of these elements, in the same method. Most of those were relaxed by a learned potential and then loosely by DFT, which in a few left the potential's cell as it was.", "A label such as Te1 counts that element's sites, in the structure's order.", "Our list of phases has no other structure of this formula, so none was compared.", "Ho is calculated as trivalent, with its 4f electrons held in the core, so their moment and levels are left out. Its PAW file is pslibrary's, regenerated with an added f projector that was set by agreement with VASP.", "Holding 4f in the core leaves false steps in formation energy from one lanthanide to the next. The energy above the hull mostly cancels these steps. A frozen 4f shell overstates the lanthanides' contraction. In our r²SCAN tests against measured cells, insulators' volumes were typically 2% too large with Pr or Nd and 1 to 2% too small with Dy to Tm, against 0.5% too large with Y, La or Lu.", "r²SCAN+rVV10 puts Cu's and Ag's filled d levels too high, so such a compound's gap is typically 0.6 to 1.1 eV too narrow, and can close.", "Its values with spin–orbit coupling are our DFT code's without it, plus the changes that VASP finds in r²SCAN, since our DFT code can't add it with our PAW files that hold 4f electrons in the core."], "structure": {"cell": {"a": 10.029, "b": 10.031, "c": 4.619}, "sites": [["Ag", "4c", 0.25, 0.25, 0], ["Ho", "2a", 0, 0, 0.1978], ["Y", "2b", 0, 0.5, 0.802], ["Te", "4d", 0.2016, 0, 0.7119], ["Te", "4e", 0, 0.2963, 0.2898]], "relaxed_in": "r²SCAN+rVV10", "before_relaxation": {"source": "a calculated one from the Open Quantum Materials Database", "space_group": "Cmm2", "cell": {"a": 10.037, "b": 10.06, "c": 4.715}, "sites": [["Ag", "4c", 0.25, 0.25, 0], ["Ho", "2a", 0, 0, 0.1945], ["Y", "2b", 0, 0.5, 0.8044], ["Te", "4d", 0.2006, 0, 0.7102], ["Te", "4e", 0, 0.2976, 0.2909]]}}, "values": {"formation_energy_eV_per_atom": -1.076, "energy_above_hull_meV_per_atom": 1, "band_gap_eV": 1.06, "gap_is_direct": false, "least_direct_gap_eV": 1.09, "density_g_per_cm3": 7.0, "volume_Å3_per_atom": 29.04, "magnetic_order_without_4f_moments": "none", "formation_energy_with_spin_orbit_eV_per_atom": -1.063, "band_gap_with_spin_orbit_eV": 1.01, "least_direct_gap_with_spin_orbit_eV": 1.04, "dimensions_of_bonding": 3, "is_polar": true, "nearest_neighbours_Å": {"Ag–Te": 2.88, "Ho–Te": 3.0, "Y–Te": 3.02}, "neighbours": {"Ag": "4 Te at 2.88 Å [AgTe₄ tetrahedron, angles 102 to 125°]", "Ho": "6 Te (2 at 3.00, 2 at 3.02 and 2 at 3.12 Å) [HoTe₆ octahedron, angles 81 to 98°]", "Y": "6 Te (2 at 3.02, 2 at 3.04 and 2 at 3.13 Å) [YTe₆ octahedron, angles 82 to 97°]", "Te1": "2 Ag at 2.88 Å, 2 Ho at 3.02 and 3.12 Å and 1 Y at 3.02 Å", "Te2": "2 Ag at 2.88 Å, 1 Ho at 3.00 Å and 2 Y at 3.04 and 3.13 Å"}, "shortest_distances_of_other_pairs_Å": {"Ag–Ho": 3.66, "Ag–Y": 3.66}, "lowest_mixture_of_other_formulas": [{"formula": "HoAgTe2", "space_group": "P-42_1m", "share_of_atoms": 0.5, "formation_energy_eV_per_atom": -1.07, "structure_is_from": "the Materials Project"}, {"formula": "Y2Te3", "space_group": "Fddd", "share_of_atoms": 0.312, "formation_energy_eV_per_atom": -1.685, "structure_is_from": "the Materials Project"}, {"formula": "Ag2Te", "space_group": "P2_1/c", "share_of_atoms": 0.188, "formation_energy_eV_per_atom": -0.081, "structure_is_from": "the Materials Project"}], "energy_above_that_mixture_meV_per_atom": 1}, "notes_on_the_results": {"notes": ["Through its 4 Te, Ag shares edges with 2 Ho and 2 Y, and corners with 4 Ag (Ag–Te–Ag 121°), 2 Ho and 2 Y. Through its 6 Te, Ho shares edges with 4 Ag and 2 Ho, and corners with 4 Ag and 8 Y. Through its 6 Te, Y shares edges with 4 Ag and 2 Y, and corners with 4 Ag and 8 Ho.", "The formation energy is relative to fcc Ag, hcp Ho (taken without spin, though weak 5d moments would lower that metal by about 20 meV per atom in r²SCAN with 4f frozen), hcp Y (ferromagnetic in r²SCAN+rVV10, unlike the real metal; the moments lower that metal by about 40 meV per Y atom) and trigonal Te.", "No moments survive from a start with parallel spins.", "The band gap is indirect, from Γ to a point near k = (0, 0, 0.05). At their nearest, the two edges' k-points lie 0.06 Å⁻¹ apart. The least direct gap lies at a point near k = (0, 0, 0.04). Here k is in the reciprocal axes of the conventional cell.", "In VASP's r²SCAN, the gap with spin–orbit coupling is 1.03 eV, against 1.08 eV without it."], "on_the_method": {"known_error": "On compounds with a large volume per atom in our tests, it missed measured formation enthalpies by 0.06 eV per atom and volumes by 1.7% on average. Its competing phases and elements may have used any of our builds. Put on one zero, their energies agreed within 0.13 meV per atom in nine of ten, but about one magnetic run in fifty ended in another state."}}, "run_times": {"relaxation_and_ground_state": ["The learned potential PET-OMat, first guess at the structure, which DFT may not use (8 atoms): 9 s on 4 vCPUs (AMD EPYC).", "Our DFT code, r²SCAN+rVV10 single point, 2 runs (8 atoms): 26 s (48 k-points, spin-polarised) and 28 s (168 k-points) on 4 vCPUs (Intel Xeon).", "Our DFT code, r²SCAN+rVV10 relaxation (8 atoms, 48 k-points, 5 steps): 27 s on 4 vCPUs (Intel Xeon).", "Our DFT code, r²SCAN+rVV10 single point with band energies, 5 runs (8 atoms, 48 k-points): from 14 s (bands at 4 k-points) to 54 s (bands at 7 k-points) on 4 vCPUs (Intel Xeon), summing to 2.2 min."]}}